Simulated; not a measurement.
{"formula": "Sr2RhSbO6", "space_group": "P2_1/c", "property": "dielectric response", "method": {"name": "r²SCAN perturbation theory, at 0 K", "program": "dft", "known_error": "In our tests against measurements, in r²SCAN, electronic permittivities over 5, in transition metals' compounds, were typically 16% too high (12 crystals), and static ones under 20 in those compounds were 13% off (10, mostly measured at room temperature)."}, "notes": ["In our tests on crystals that have gaps under 1.5 eV and no Pb or Bi, the electronic permittivity was up to 40% off.", "The indices and the reflectance, at normal incidence, hold well below the gap and above the vibrations, and the polarisability is by Clausius and Mossotti's relation. A single permittivity is a mean over directions, and the single index and the reflectance follow from the mean electronic permittivity. The principal indices are listed lowest first, and the birefringence is their spread.", "Tensors have x along a and y in the plane of a and b, and a Born tensor is that of the atom at its site's listed position, with a row for each direction of the field. An element's sites are numbered in the structure's order.", "The listed frequencies are harmonic, at Γ and transverse, with each degenerate set given once. Stability away from Γ wasn't calculated.", "The values leave out spin–orbit coupling."], "caution": "Some of these results are doubtful; see the notes after them.", "values": {"static_permittivity": 15.1, "electronic_permittivity": 6.38, "ionic_permittivity": 8.7, "refractive_index": 2.53, "principal_refractive_indices": [2.51, 2.526, 2.541], "birefringence": 0.031, "reflectance_below_the_gap": 0.187, "electronic_polarisability_Å3_per_formula_unit": 19.3, "static_permittivity_tensor": [[14.4, 0, 0.1], [0, 15.7, 0], [0.1, 0, 15.1]], "electronic_permittivity_tensor": [[6.43, 0, -0.04], [0, 6.3, 0], [-0.04, 0, 6.41]], "born_charges_e": [{"site": "Sr", "mean": 2.56, "tensor": [[2.61, 0.16, -0.02], [0.19, 2.53, -0.01], [0.01, -0.04, 2.52]]}, {"site": "Rh", "mean": 2.54, "tensor": [[2.66, 0.24, -0.39], [-0.17, 2.43, -0.12], [0.34, -0.01, 2.54]]}, {"site": "Sb", "mean": 5.85, "tensor": [[5.88, 0.56, 0.9], [-0.57, 5.86, -0.04], [-0.8, -0.15, 5.83]]}, {"site": "O1", "mean": -2.24, "tensor": [[-2.48, 0.99, 0.01], [1.12, -2.72, -0.14], [0.12, -0.17, -1.53]]}, {"site": "O2", "mean": -2.26, "tensor": [[-2.72, -1.09, 0.02], [-0.98, -2.5, -0.03], [0.2, 0.05, -1.55]]}, {"site": "O3", "mean": -2.25, "tensor": [[-1.68, 0.01, -0.27], [0.06, -1.45, -0.02], [-0.09, 0, -3.63]]}], "infrared_active_frequencies_cm-1": [100, 115, 122, 146, 149, 158, 162, 165, 181, 212, 230, 237, 242, 249, 257, 276, 284, 284, 286, 297, 325, 375, 382, 385, 391, 405, 445, 584, 589, 600, 608, 609, 613], "permittivity_that_each_adds": [0.06, 0.09, 0.14, 0.16, 0.38, 0.83, 0.49, 0.62, 0.02, 0.02, 0.02, 0.26, 0.03, 0.39, 0.6, 0.02, 0.07, 0.19, 0.22, 0.97, 0.03, 0.0, 0.55, 0.37, 0.49, 0.0, 0.08, 0.04, 0.46, 0.12, 0.49, 0.01, 0.47], "other_optical_frequencies_cm-1": [98, 117, 129, 135, 138, 151, 159, 172, 183, 206, 276, 290, 319, 340, 376, 402, 411, 433, 622, 623, 627, 669, 714, 718], "highest_polar_longitudinal_frequency_cm-1": 698}, "structure": {"cell": {"a": 5.649, "b": 5.61, "c": 9.743, "beta": 125.35}, "sites": [["Sr", "4e", 0.2438, 0.0292, 0.7491], ["Rh", "2a", 0, 0, 0], ["Sb", "2d", 0.5, 0, 0.5], ["O", "4e", 0.1867, 0.2125, 0.464], ["O", "4e", 0.253, 0.7211, 0.464], ["O", "4e", 0.3238, 0.0086, 0.255]], "relaxed_in": "r²SCAN", "starting_structure": "a calculated one from the Alexandria database"}, "ground_state": {"method": "r²SCAN", "program": "dft", "energy_above_hull_meV_per_atom": 19, "magnetic_order": "none"}, "notes_on_the_results": {"notes": ["The k-mesh may be coarse for the vibrations. It wasn't refined further, since a small error in their forces would change the static permittivity by under 4%.", "The least direct gap is only 0.83 eV in r²SCAN, whose gaps are usually too narrow, so the electronic permittivity and the figures that grow with it may be too large. In our tests r²SCAN's ε∞ was 7% above measurement in GaAs, but 29% in Cu₂O, whose band edge has d states.", "Of the 8.70 that the ions add to the mean permittivity, 0.97 comes from the vibration at 297 cm⁻¹ (kinetic energy 59% O and 38% Sb) and 0.83 from that at 158 cm⁻¹ (59% Sr, 18% Rh and 15% Sb). The lowest vibration that adds 0.1 or more is at 122 cm⁻¹ (79% Sr and 15% Sb), and adds 0.14. The polar vibrations' mean frequency, weighted by what each adds and taken over inverse squares, is 226 cm⁻¹.", "The lowest optical vibration's kinetic energy is 75% Sr and 25% O, and the highest one's 100% O.", "The structure's symmetry forbids piezoelectricity.", "The remaining notes are on the crystal's structure and ground state.", "In our tests on compounds of Rh, Ir, Pd, Pt or Au with oxygen or a halogen, so narrow a gap in r²SCAN was typically 45 to 65% narrower than HSE06's, which may itself be too wide."]}, "run_times": {"this_property": ["r²SCAN DFPT Γ-point phonons, permittivity and Born charges with their ground state (20 atoms, 96 k-points, further k-points of its own for the field's response): 2.6 min on 16 vCPUs (Intel Xeon)."]}}